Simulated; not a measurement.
{"formula": "FePt3O8", "space_group": "P6_3mc", "property": "electronic permittivity and Born charges", "method": {"name": "HSE06 perturbation theory, with the ions held, on the structure from r²SCAN, in its magnetic order", "program": "dft", "known_error": "In our tests of HSE06 on 15 magnetic insulators, beside four in which it gave no value or didn't finish, the electronic permittivity was typically 6% from the measured one, and no crystal's mean error was much over 10%, except in two compounds of Eu, whose values were 20 and 51% too high."}, "notes": ["HSE06, or a U, can also open a gap in a crystal that is really a metal, and an insulator's response then doesn't apply to it.", "The indices and the reflectance, at normal incidence, hold well below the gap and above the vibrations, and the polarisability is by Clausius and Mossotti's relation. A single permittivity is a mean over directions, and the single index and the reflectance follow from the mean electronic permittivity. The principal indices are listed lowest first, and the birefringence is their spread.", "Tensors have x along a and y in the plane of a and b, and a Born tensor is that of the atom at its site's listed position, with a row for each direction of the field. An element's sites are numbered in the structure's order.", "The structure's stability wasn't tested in HSE06.", "The remaining notes are on the crystal's structure and ground state.", "Without a U, r²SCAN can turn an insulating oxide or halide with moments into a metal.", "r²SCAN can give a metal moments that are too large, or that the real one lacks, and can choose the wrong order."], "caution": "Some of these results are doubtful; see the notes after them.", "values": {"electronic_permittivity": 21.5, "refractive_index": 4.64, "principal_refractive_indices": [2.453, 5.411, 5.411], "birefringence": 2.959, "reflectance_below_the_gap": 0.417, "electronic_polarisability_Å3_per_formula_unit": 29.3, "electronic_permittivity_tensor": [[29.3, 0, 0], [0, 29.3, 0], [0, 0, 6.02]], "born_charges_e": [{"site": "Fe", "mean": 12.25, "tensor": [[15.83, 0, 0], [0, 15.83, 0], [0, 0, 5.09]]}, {"site": "Pt", "mean": 2.95, "tensor": [[3.0, 1.12, 3.23], [1.12, 4.29, -1.87], [-0.8, 0.46, 1.57]]}, {"site": "O1", "mean": -1.15, "tensor": [[-1.49, 0, 0], [0, -1.49, 0], [0, 0, -0.47]]}, {"site": "O2", "mean": -1.54, "tensor": [[-2.11, 0, 0], [0, -2.11, 0], [0, 0, -0.39]]}, {"site": "O3", "mean": -2.91, "tensor": [[-7.13, 5.78, -5.55], [5.78, -0.45, 3.2], [-1.1, 0.64, -1.16]]}, {"site": "O4", "mean": -3.23, "tensor": [[-2.35, -2.73, -3.94], [-2.73, -5.51, 2.28], [-0.17, 0.1, -1.82]]}]}, "structure": {"cell": {"a": 6.112, "c": 8.683}, "sites": [["Fe", "2b", "1/3", "2/3", 0], ["Pt", "6c", 0.1678, 0.8322, 0.2964], ["O", "2a", 0, 0, 0.1852], ["O", "2b", "1/3", "2/3", 0.4096], ["O", "6c", 0.1625, 0.8375, 0.9113], ["O", "6c", 0.4769, 0.5231, 0.1676]], "relaxed_in": "r²SCAN", "starting_structure": "a calculated one from the Alexandria database"}, "ground_state": {"method": "r²SCAN", "program": "dft", "energy_above_hull_meV_per_atom": 94, "magnetic_order": "ferromagnetic"}, "notes_on_the_results": {"notes": ["The crystal has no gap in r²SCAN, and a separate run found one of 0.31 eV in HSE06. That gap is without spin–orbit coupling, which could narrow or close it.", "Where the gap without exact exchange is narrow or closed, as it is here, HSE06's electronic permittivity can be far off.", "The remaining notes are on the crystal's structure and ground state.", "The Fe ions lie on a symmetry axis and, by a rough count from the net moment, may have their d level partly filled. Uniform strains that split it led to no clearly lower state, but no run started from a Jahn–Teller distortion that alternates from ion to ion. So r²SCAN could have missed a gap that needs such a distortion, or an order of the orbitals or charges."]}, "run_times": {"this_property": ["HSE06 single point (24 atoms, 48 k-points, spin-polarised): 1.8 min on 16 vCPUs (AMD EPYC).", "HSE06 DFPT permittivity and Born charges with their ground state (24 atoms, 48 k-points, 384-point k-mesh for the field's response in a reduced basis, 2×2×2 k-mesh for the exact exchange in that response, spin-polarised): 64 min on 32 vCPUs (Intel Xeon).", "Together these used 35 vCPU-hours."]}}